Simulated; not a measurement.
{"formula": "BaAl11", "space_group": "I4_1/amd", "property": "Bader charges", "method": {"name": "r²SCAN, with Bader's analysis of the density", "program": "our DFT code", "known_error": "In our tests on over 100 crystals, our DFT code's and VASP's mean charges of an element differed by 0.01 e in the median, and by about 0.3 e at most, in perchlorates, where our DFT code's match a calculation with all the electrons."}, "notes": ["Sites are numbered by element in the order of the structure's list, and are given only where an element's atoms differ by 0.05 e or more.", "A Bader charge is not an oxidation state: in a salt it's usually smaller, and in an alloy it also counts how the atoms share the space.", "Our own script averages the atoms' charges, and gives any maximum of the density on a bond between two like atoms of a non-metal or metalloid to those atoms.", "Electrons between the atoms, as in an electride, count as an atom's unless the density has a maximum there."], "structure": {"origin_choice": 2, "cell": {"a": 11.186, "c": 7.249}, "sites": [["Ba", "4a", 0, 0.75, 0.125], ["Al", "4b", 0, 0.25, 0.375], ["Al", "8d", 0, 0, 0.5], ["Al", "32i", 0.1248, 0.0436, 0.1838]], "relaxed_in": "r²SCAN", "starting_structure": "a calculated one from the Alexandria database"}, "values": {"mean_charges_e": {"Ba": 1.12, "Al": -0.1}, "charges_of_unlike_sites_e": {"Al1": 0.12, "Al2": -0.13, "Al3": -0.12}, "mean_basin_volumes_Å3": {"Ba": 25.4, "Al": 18.3}}, "ground_state": {"method": "r²SCAN", "program": "our DFT code", "energy_above_hull_meV_per_atom": 47, "magnetic_order": "none"}, "run_times": {"this_property": ["Our DFT code, r²SCAN single point with Bader charges (24 atoms, 256 k-points): 16 s on 16 vCPUs (AMD EPYC)."]}}